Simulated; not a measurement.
{"formula": "Bi2Pt2O7", "space_group": "Fd-3m", "property": "Bader charges", "method": {"name": "r²SCAN, with Bader's analysis of the density", "program": "our DFT code", "known_error": "In our tests on over 100 crystals, our DFT code's and VASP's mean charges of an element differed by 0.01 e in the median, and by about 0.3 e at most, in perchlorates, where our DFT code's match a calculation with all the electrons."}, "notes": ["Sites are numbered by element in the order of the structure's list, and are given only where an element's atoms differ by 0.05 e or more.", "A Bader charge is not an oxidation state: in a salt it's usually smaller, and in an alloy it also counts how the atoms share the space.", "Our own script averages the atoms' charges, and gives any maximum of the density on a bond between two like atoms of a non-metal or metalloid to those atoms.", "The values leave out spin–orbit coupling.", "The remaining notes are on the crystal's structure and ground state.", "The ground state's two gaps alone don't show whether spin–orbit coupling has inverted the bands.", "With spin–orbit coupling a gap in r²SCAN is usually too narrow, unless the bands are inverted, so it needn't be nearer the real one than the gap without."], "caution": "The crystal's structure or ground state is in some doubt; see the notes after the results.", "values": {"mean_charges_e": {"Bi": 1.99, "Pt": 1.64, "O": -1.04}, "charges_of_unlike_sites_e": {"O1": -1.3, "O2": -0.99}, "mean_basin_volumes_Å3": {"Bi": 16.7, "Pt": 13.1, "O": 11.7}}, "structure": {"origin_choice": 2, "cell": {"a": 10.423}, "sites": [["Bi", "16c", 0, 0, 0], ["Pt", "16d", 0.5, 0.5, 0.5], ["O", "8a", 0.125, 0.125, 0.125], ["O", "48f", 0.4183, 0.125, 0.125]], "relaxed_in": "r²SCAN", "starting_structure": "a calculated one from the Materials Project"}, "ground_state": {"method": "r²SCAN", "program": "our DFT code", "energy_above_hull_meV_per_atom": 11, "magnetic_order": "none"}, "notes_on_the_results": {"notes": ["The remaining notes are on the crystal's structure and ground state.", "In our tests on compounds of Rh, Ir, Pd, Pt or Au with oxygen or a halogen, so narrow a gap in r²SCAN was typically 45 to 65% narrower than HSE06's, which may itself be too wide."]}, "run_times": {"this_property": ["Our DFT code, r²SCAN single point with Bader charges (22 atoms, 5×5×5 k-mesh): 13 s on 4 vCPUs (AMD EPYC)."]}}